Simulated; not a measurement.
{"material": "amorphous SiO₂/largely crystalline HfO₂ with an oxide layer of 75% Pr and 25% Zr", "family": "dipole layers between amorphous silica and largely crystalline hafnia", "design": {"dopant": "Zr", "codopant": "Pr", "share": 75}, "added_cations_1e14_per_cm2": {"Pr": 5.44, "Zr": 1.81}, "method": "Learned potentials made this structure. NEP89 quenched the two films, and PET-MAD relaxed them, and then, with every mass set to 25 u, melted the middle of the stack at 5000 K, held it at 3200 K for 4.5 ps, cooled it to 1400 K in 9 ps and then to 100 K, and relaxed it. r²SCAN in our DFT code at 500 eV (PAW, Γ point, dipole correction) then relaxed it for up to 12 steps, towards 0.12 eV/Å. Atoms tagged 0 stayed where the potentials put them, and those tagged 2 moved as one body. The undoped stacks' and crystalline oxides' values were calculated beforehand in our DFT code, with the same PAW files. A threshold shift is the vacuum step of a blank, which is the same stack with a layer of HfO₂, less this stack's. The learned potential is poor for open 4f shells, so it melted La in place of Pr, and only the DFT relaxation tells the two apart. There Pr is trivalent, with its 4f electrons held in the core, so their levels are left out of the gap.", "check_against_measurements": "This method missed its check: for six elements, differences between mean shifts were 0.32 V off, where 0.25 was allowed and predicting no change gives 0.44. That supports a large change's direction, and not its size. The other quantities are unchecked. No measured shift was compared for Pr. No measured shift was compared for Zr.", "limits": "There is no silicon channel, gate metal or fixed charge, and the layer was put at the interface by hand. The potentials have no explicit long-range electrostatics. PET-MAD's energies favour large dipoles more than r²SCAN's do, so it probably exaggerates differences between layers. The slab's free faces can set its gap. The melt's height is fixed by an assumed volume for each oxide, which the added thickness mostly repeats.", "note": "This is one small glass. Its step scatters from glass to glass by 0.6 to 1.2 V, depending on the layer, so only the mean of many is a prediction. A state's shares are as our DFT code divides it among the atoms, and another division would give other shares.", "caution": "Some of these results are doubtful; see the notes after them.", "zero_of_the_shifts": "The blank only adds HfO₂ to HfO₂, which should shift nothing, yet its vacuum step lies 0.26 ± 0.05 V from that of the stack with no layer, for an unknown cause. So the zero of these shifts is unsure by about that much, and those from the blank were mostly more negative than the measured ones.", "threshold_shift_of_all_cells_V": {"mean": -0.411, "standard_error": 0.062, "cells": 128, "mean_from_the_stack_with_no_layer": -0.146}, "r2SCAN": {"vacuum_step_hafnia_less_silica_eV": -2.485, "slab_gap_eV": 3.549, "highest_filled_state_shares": {"O": 0.94, "Si": 0.02, "Hf": 0.0, "Pr": 0.03, "Zr": 0.0}, "lowest_empty_state_shares": {"O": 0.39, "Si": 0.0, "Hf": 0.61, "Pr": 0.0, "Zr": 0.0}, "threshold_shift_V": 0.926, "largest_force_left_eV_per_angstrom": 0.083, "dopants": {"Pr": {"effective_coordination_number": 5.12, "oxygen_bond_angstrom": 2.393, "share_of_its_oxygens_on_Si": 0.5, "share_of_its_oxygens_on_Hf": 0.5}, "Zr": {"effective_coordination_number": 5.37, "oxygen_bond_angstrom": 2.112, "share_of_its_oxygens_on_Si": 0.64, "share_of_its_oxygens_on_Hf": 0.36}}, "Si_O_Si_bridges": 39, "oxygens_on_one_Si": 18, "O_O_bonds": 0}, "structure_from_the_learned_potentials": {"cell_angstrom": [10.5, 10.5, 29.0], "elements": "O O Si O O O O Si Si O O Si O O O Si O O Si Si Si O O Si O O O Si O O Si Si O O O O O Si Si O O O Si Si O O Si O O Si O O O O O O O O O Si O Si Si O O O O Si Si O O Si O Hf O Hf O Hf Hf O O Hf Hf O O O O Hf O O O O O O O Hf O Hf O Hf O Hf O O Hf O O Hf O O O Hf O Hf O O O O O Hf O O O Hf O O O O Hf Hf O Hf Hf Hf O O O Hf O O O O O Hf Pr Pr Pr O O O O Zr O O Pr O Pr O O O O O O Zr Pr", "tags": "011101000101001110010010000011001100010010101110111010100001101011110111112211121121222211222112111112122111222222221111121112121221121222211222111111111111111111111", "positions_angstrom": [[2.293, 9.936, 7.024], [8.246, 2.992, 11.629], [8.222, 6.198, 13.802], [5.653, 7.081, 10.633], [10.026, 10.475, 7.229], [4.489, 1.684, 12.34], [7.614, 9.796, 5.92], [3.198, 8.731, 6.429], [0.568, 2.601, 8.497], [2.286, 0.697, 11.354], [9.346, 1.275, 5.132], [6.002, 0.546, 9.273], [1.461, 1.271, 8.505], [9.196, 4.045, 5.264], [5.034, 3.016, 14.524], [6.71, 6.379, 9.563], [7.938, 5.379, 12.474], [6.15, 9.936, 8.076], [1.002, 10.329, 7.923], [10.365, 2.987, 15.636], [3.392, 6.002, 7.306], [3.493, 7.612, 7.582], [0.679, 3.732, 14.457], [0.441, 7.893, 5.629], [5.853, 1.203, 6.114], [0.282, 7.858, 7.271], [1.754, 5.787, 7.372], [6.083, 5.442, 6.571], [0.526, 3.087, 11.982], [7.141, 0.278, 10.346], [0.398, 6.431, 8.081], [9.341, 2.633, 6.053], [8.01, 7.33, 9.651], [3.586, 2.799, 10.158], [2.081, 8.043, 5.357], [0.166, 2.857, 6.955], [4.703, 9.292, 5.948], [2.975, 4.189, 9.561], [6.062, 10.117, 6.459], [10.09, 9.16, 5.048], [7.413, 5.626, 15.089], [6.029, 2.026, 8.575], [6.295, 8.403, 14.426], [9.2, 10.286, 5.824], [0.917, 9.408, 9.261], [1.471, 3.819, 9.051], [3.675, 1.369, 10.905], [9.614, 5.577, 7.485], [9.817, 0.853, 11.905], [4.566, 3.194, 13.014], [9.89, 2.432, 9.639], [6.267, 6.156, 8.014], [7.528, 7.698, 13.557], [4.55, 5.86, 6.104], [4.55, 0.351, 10.016], [10.116, 6.56, 5.117], [7.469, 5.895, 5.798], [5.995, 3.833, 6.575], [8.076, 2.392, 7.032], [7.21, 4.252, 11.569], [2.981, 3.727, 13.0], [9.087, 5.544, 5.909], [9.72, 2.358, 11.258], [3.85, 4.76, 8.275], [2.054, 8.368, 11.443], [2.977, 5.338, 10.674], [5.669, 4.07, 12.179], [0.813, 8.248, 10.375], [6.465, 2.39, 7.057], [7.033, 4.839, 10.092], [0.549, 6.806, 9.647], [1.526, 2.983, 13.271], [6.434, 4.539, 20.206], [7.983, 0.691, 19.76], [4.644, 0.522, 21.943], [8.136, 1.784, 23.522], [4.761, 9.513, 18.25], [2.592, 3.209, 18.201], [4.565, 0.339, 19.774], [6.382, 2.935, 23.95], [10.154, 8.752, 11.424], [6.409, 8.496, 18.715], [9.882, 4.369, 22.419], [6.127, 1.601, 19.344], [4.643, 5.772, 21.937], [9.889, 0.493, 23.896], [1.132, 0.527, 21.938], [4.638, 7.031, 23.519], [9.198, 3.778, 16.356], [9.21, 7.969, 16.377], [9.891, 8.184, 23.948], [8.139, 8.5, 22.135], [4.641, 8.498, 22.13], [2.283, 6.952, 14.769], [4.356, 4.232, 18.133], [4.637, 1.784, 23.522], [6.434, 9.785, 20.327], [0.512, 7.64, 15.095], [8.049, 9.919, 18.175], [9.941, 3.718, 18.378], [5.834, 6.635, 17.742], [1.133, 1.784, 23.52], [3.174, 6.896, 19.107], [1.133, 3.251, 22.129], [1.135, 7.035, 23.515], [2.798, 9.859, 20.33], [4.86, 7.809, 14.12], [1.472, 6.054, 19.794], [6.392, 0.494, 23.893], [4.636, 3.246, 22.127], [2.885, 5.742, 23.881], [9.889, 9.621, 22.422], [8.132, 5.777, 21.938], [2.884, 4.365, 22.416], [8.133, 3.25, 22.131], [1.127, 5.775, 21.935], [2.99, 9.854, 15.7], [2.938, 4.565, 20.303], [8.123, 5.008, 18.092], [10.089, 8.677, 18.225], [3.15, 1.685, 19.379], [2.886, 8.182, 23.947], [6.588, 1.291, 16.307], [4.675, 5.651, 19.661], [0.798, 2.517, 19.4], [6.386, 5.742, 23.895], [9.775, 4.811, 20.182], [6.386, 8.184, 23.952], [7.682, 6.59, 16.775], [6.392, 9.617, 22.424], [8.144, 0.526, 21.94], [1.249, 0.623, 19.807], [7.927, 5.899, 19.926], [6.384, 4.369, 22.421], [8.604, 2.262, 18.743], [9.884, 2.936, 23.948], [2.886, 0.492, 23.889], [8.137, 7.032, 23.523], [2.885, 2.933, 23.947], [1.125, 7.948, 17.03], [9.888, 10.167, 20.141], [1.138, 8.501, 22.125], [9.882, 5.743, 23.891], [2.889, 9.617, 22.422], [6.476, 3.142, 17.619], [4.743, 0.824, 14.975], [7.784, 8.86, 11.203], [8.287, 7.493, 18.678], [1.78, 1.445, 13.866], [0.492, 9.488, 14.312], [0.214, 7.55, 19.651], [1.592, 0.687, 16.033], [0.892, 2.752, 16.91], [6.553, 9.966, 14.052], [8.24, 10.448, 15.759], [1.21, 4.896, 18.204], [3.503, 7.719, 16.566], [9.771, 6.424, 14.092], [10.028, 1.419, 15.339], [0.759, 10.459, 17.868], [6.188, 7.121, 20.173], [3.151, 1.857, 16.675], [6.629, 8.348, 16.054], [0.901, 10.248, 12.422], [3.781, 6.828, 12.038]]}, "structure_after_r2SCAN": {"cell_angstrom": [10.5, 10.5, 29.0], "elements": "O O Si O O O O Si Si O O Si O O O Si O O Si Si Si O O Si O O O Si O O Si Si O O O O O Si Si O O O Si Si O O Si O O Si O O O O O O O O O Si O Si Si O O O O Si Si O O Si O Hf O Hf O Hf Hf O O Hf Hf O O O O Hf O O O O O O O Hf O Hf O Hf O Hf O O Hf O O Hf O O O Hf O Hf O O O O O Hf O O O Hf O O O O Hf Hf O Hf Hf Hf O O O Hf O O O O O Hf Pr Pr Pr O O O O Zr O O Pr O Pr O O O O O O Zr Pr", "tags": "011101000101001110010010000011001100010010101110111010100001101011110111112211121121222211222112111112122111222222221111121112121221121222211222111111111111111111111", "positions_angstrom": [[2.293, 9.936, 7.024], [8.301, 2.968, 11.616], [8.476, 6.172, 13.494], [5.819, 7.067, 10.656], [10.026, 10.475, 7.229], [4.595, 1.721, 12.292], [7.614, 9.796, 5.92], [3.198, 8.731, 6.429], [0.568, 2.601, 8.497], [2.378, 0.713, 11.245], [9.346, 1.275, 5.132], [6.071, 0.553, 9.262], [1.461, 1.271, 8.505], [9.196, 4.045, 5.264], [5.142, 3.101, 14.449], [6.798, 6.343, 9.523], [8.103, 5.44, 12.149], [6.15, 9.936, 8.076], [1.002, 10.329, 7.923], [10.474, 2.866, 15.344], [3.392, 6.002, 7.306], [3.493, 7.612, 7.582], [0.757, 3.743, 14.243], [0.441, 7.893, 5.629], [5.853, 1.203, 6.114], [0.282, 7.858, 7.271], [1.754, 5.787, 7.372], [6.083, 5.442, 6.571], [0.618, 3.072, 11.807], [7.236, 0.307, 10.302], [0.398, 6.431, 8.081], [9.341, 2.633, 6.053], [8.118, 7.261, 9.526], [3.645, 2.83, 10.13], [2.081, 8.043, 5.357], [0.166, 2.857, 6.955], [4.703, 9.292, 5.948], [2.976, 4.202, 9.553], [6.062, 10.117, 6.459], [10.09, 9.16, 5.048], [7.697, 5.538, 14.767], [6.029, 2.026, 8.575], [6.498, 8.309, 14.224], [9.2, 10.286, 5.824], [0.911, 9.409, 9.27], [1.474, 3.807, 9.062], [3.768, 1.403, 10.853], [9.614, 5.577, 7.485], [9.876, 0.846, 11.819], [4.676, 3.255, 12.94], [9.847, 2.428, 9.57], [6.267, 6.156, 8.014], [7.782, 7.693, 13.371], [4.55, 5.86, 6.104], [4.633, 0.349, 10.017], [10.116, 6.56, 5.117], [7.469, 5.895, 5.798], [5.995, 3.833, 6.575], [8.076, 2.392, 7.032], [7.293, 4.236, 11.428], [3.088, 3.76, 12.881], [9.087, 5.544, 5.909], [9.757, 2.346, 11.184], [3.85, 4.76, 8.275], [2.078, 8.38, 11.394], [2.963, 5.355, 10.649], [5.781, 4.11, 12.1], [0.817, 8.218, 10.353], [6.465, 2.39, 7.057], [7.076, 4.757, 9.936], [0.563, 6.779, 9.648], [1.636, 3.008, 13.077], [6.667, 4.47, 19.831], [8.197, 0.586, 19.378], [4.874, 0.44, 21.552], [8.366, 1.702, 23.131], [4.963, 9.43, 17.838], [2.819, 3.094, 17.82], [4.787, 0.247, 19.376], [6.612, 2.853, 23.56], [10.17, 8.72, 11.411], [6.626, 8.426, 18.273], [10.112, 4.287, 22.028], [6.343, 1.492, 18.95], [4.873, 5.69, 21.546], [10.118, 0.411, 23.505], [1.362, 0.445, 21.547], [4.868, 6.949, 23.128], [9.287, 3.594, 16.098], [9.452, 7.857, 16.024], [10.121, 8.102, 23.558], [8.369, 8.418, 21.744], [4.87, 8.416, 21.739], [2.522, 6.933, 14.283], [4.599, 4.097, 17.769], [4.866, 1.702, 23.131], [6.653, 9.678, 19.924], [0.763, 7.576, 14.74], [8.301, 9.858, 17.774], [10.163, 3.611, 18.062], [6.03, 6.524, 17.354], [1.363, 1.702, 23.129], [3.399, 6.787, 18.665], [1.362, 3.169, 21.738], [1.365, 6.953, 23.124], [3.026, 9.756, 19.945], [5.108, 7.598, 14.015], [1.708, 5.95, 19.388], [6.622, 0.411, 23.502], [4.865, 3.164, 21.736], [3.115, 5.66, 23.49], [10.118, 9.539, 22.031], [8.361, 5.695, 21.547], [3.114, 4.283, 22.025], [8.363, 3.168, 21.74], [1.357, 5.693, 21.544], [3.229, 9.789, 15.344], [3.17, 4.499, 19.925], [8.35, 4.957, 17.757], [10.327, 8.57, 17.858], [3.366, 1.592, 19.038], [3.116, 8.1, 23.556], [6.816, 1.223, 15.978], [4.911, 5.56, 19.237], [1.034, 2.417, 19.048], [6.616, 5.66, 23.504], [10.016, 4.737, 19.822], [6.616, 8.101, 23.561], [7.938, 6.488, 16.445], [6.621, 9.535, 22.033], [8.374, 0.444, 21.549], [1.476, 0.524, 19.431], [8.148, 5.855, 19.566], [6.614, 4.286, 22.03], [8.805, 2.216, 18.491], [10.113, 2.854, 23.558], [3.116, 0.41, 23.498], [8.367, 6.95, 23.132], [3.114, 2.851, 23.556], [1.378, 7.803, 16.67], [10.11, 10.055, 19.778], [1.368, 8.419, 21.734], [10.112, 5.661, 23.5], [3.119, 9.535, 22.031], [6.75, 3.086, 17.267], [4.944, 0.836, 14.721], [7.818, 8.806, 11.057], [8.511, 7.442, 18.323], [1.911, 1.472, 13.665], [0.69, 9.509, 14.186], [0.433, 7.436, 19.282], [1.762, 0.571, 15.671], [1.044, 2.604, 16.572], [6.641, 9.863, 13.784], [8.436, 10.338, 15.392], [1.434, 4.784, 17.81], [3.742, 7.66, 16.217], [10.034, 6.373, 13.727], [10.148, 1.323, 14.99], [0.977, 10.337, 17.513], [6.401, 7.044, 19.751], [3.332, 1.743, 16.356], [6.892, 8.309, 15.839], [0.987, 10.266, 12.26], [3.797, 6.855, 12.004]]}, "notes_on_the_results": {"known_limit": "Where our DFT code holds a lanthanide's 4f shell in the core, it uses pslibrary's PAW files with an added f projector. That projector was set by agreement with VASP, so a repeat in VASP isn't wholly independent. "}, "run_times": ["melt and quench of 2 cells with the learned potential PET-MAD, 64 runs (165 atoms): 2,134 to 5,197 s each on 4 vCPUs (AMD EPYC, Intel Xeon).", "r²SCAN relaxation in our DFT code, 128 runs (165 atoms): 143 to 984 s each on 16 vCPUs (AMD EPYC, Intel Xeon).", "HSE06 single point in our DFT code, 4 runs (165 atoms): 661 to 1,002 s each on 16 vCPUs (AMD EPYC, Intel Xeon)."]}